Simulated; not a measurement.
{"material": "amorphous Si₈₀Ca₂₀ oxynitride with 44% N", "nominal_atomic_percent": {"Ca": 8.08, "N": 26.23, "O": 33.38, "Si": 32.32}, "how_its_cells_were_made": "The learned potential PET-MAD-S 1.6 cooled 6 melts of about 99 atoms (starting temperature 3700 to 4200 K) at 82 to 92 K/ps, with its pressure corrected to DFT's, to 45% of their starting temperature, and then to 300 K in a few ps. VASP, in r²SCAN+rVV10 without spin, then relaxed each glass's atoms and volume at 0 K. Springs kept the hot anions from pairing. So fast a quench leaves more disorder than a real glass has, and the composition may really crystallise or unmix.", "cell": "Number 4 of 6. One cell's values scatter about the glass's.", "atoms_in_the_cell": {"Ca": 8, "N": 26, "O": 33, "Si": 32}, "structure": {"method": "A learned potential's quench, last relaxed in r²SCAN+rVV10 by our DFT code.", "cubic_cell_side_angstrom": 10.701, "positions_angstrom": {"Ca": [[4.89, 0.08, 3.81], [6.11, 0.79, 0.05], [4.31, 7.23, 1.26], [9.87, 9.5, 4.24], [7.38, 7.56, 9.5], [3.34, 3.04, 1.8], [1.01, 7.51, 7.41], [9.46, 9.73, 7.87]], "N": [[4.83, 2.0, 8.45], [1.37, 5.29, 3.07], [2.54, 5.63, 0.6], [9.84, 3.82, 4.32], [6.71, 4.03, 4.32], [2.94, 6.11, 5.56], [10.33, 3.88, 1.35], [8.2, 5.35, 0.14], [0.9, 2.19, 2.35], [8.68, 3.71, 8.75], [0.28, 5.06, 9.61], [0.46, 3.11, 7.53], [3.94, 4.35, 3.61], [8.31, 5.76, 3.02], [4.77, 6.76, 7.19], [6.18, 1.27, 5.63], [2.74, 6.1, 8.58], [3.19, 8.88, 8.23], [8.43, 2.38, 6.02], [2.91, 0.19, 6.21], [10.2, 5.21, 6.77], [6.55, 3.57, 7.12], [2.23, 0.86, 9.0], [1.52, 3.62, 4.9], [9.18, 1.05, 1.19], [7.73, 8.41, 3.7]], "O": [[5.95, 4.57, 9.36], [2.33, 9.54, 0.17], [8.49, 10.19, 5.97], [8.12, 3.09, 2.43], [9.73, 7.24, 5.03], [4.29, 8.73, 5.5], [3.17, 1.26, 3.29], [4.02, 1.57, 0.25], [0.28, 0.64, 7.34], [5.36, 6.53, 4.32], [5.9, 5.3, 2.02], [0.74, 0.76, 4.71], [0.67, 9.16, 8.92], [7.7, 6.23, 5.67], [5.33, 10.18, 7.47], [10.4, 9.27, 0.97], [7.02, 7.43, 1.19], [9.05, 7.41, 7.75], [3.99, 4.09, 7.27], [2.72, 3.47, 9.63], [6.34, 1.16, 2.26], [0.11, 1.93, 10.01], [7.09, 2.69, 10.69], [1.85, 7.81, 2.01], [7.72, 9.81, 1.49], [1.32, 10.2, 2.65], [10.57, 6.49, 1.1], [0.63, 9.22, 6.02], [5.31, 9.01, 2.34], [7.31, 1.19, 8.16], [5.03, 7.54, 9.86], [8.46, 9.67, 9.86], [8.39, 0.83, 3.8]], "Si": [[5.44, 4.98, 3.63], [5.81, 1.02, 7.38], [6.89, 8.7, 2.32], [2.52, 4.86, 4.33], [3.48, 5.58, 7.11], [10.24, 4.33, 8.27], [7.4, 5.89, 1.6], [7.95, 2.66, 7.64], [7.96, 0.84, 5.38], [9.05, 10.13, 0.59], [1.4, 6.24, 1.69], [0.8, 1.71, 8.48], [1.61, 0.98, 3.32], [2.08, 9.82, 9.25], [5.27, 3.65, 8.16], [9.99, 5.17, 0.35], [0.43, 3.79, 3.11], [7.91, 1.49, 2.35], [4.02, 7.41, 8.62], [0.12, 3.8, 5.8], [6.74, 2.96, 5.58], [3.85, 9.72, 6.83], [3.43, 1.94, 9.52], [1.27, 0.01, 6.09], [8.24, 6.97, 4.25], [4.44, 7.11, 5.53], [1.28, 9.22, 1.38], [7.45, 4.03, 9.98], [10.47, 2.22, 0.95], [8.33, 4.14, 3.62], [9.13, 6.49, 6.43], [2.08, 5.04, 9.82]]}}, "density": {"method": "The volume that VASP's r²SCAN+rVV10 gave after the learned potential's quench.", "known_error": "It was 4% from the measured density (root mean square) in 45 oxide glasses and dense films.", "g_per_cm3": 2.86}, "thermal_conductivity": {"method": "Calculated by the harmonic theory of Allen and Feldman, in r²SCAN+rVV10 without spin, by our plane-wave PAW DFT code. That relaxed the cell's atoms again at its volume, to 0.003 eV/Å, and found its force constants by perturbation theory, at 500 eV and Γ. They were interpolated to 4×4×4 wavevectors, with the long-ranged forces of the Born charges. A mode's diffusivity sums its couplings to the others by the heat flux, and we gave that sum's delta function a Gaussian's standard deviation of 1.6 meV, which is four spacings of the lower half of the modes. The modes have Bose–Einstein statistics, and the structure is frozen at every temperature. Anharmonicity, the long free paths of sound waves, any electrons' heat and a film's interfaces are left out.", "known_error": "It usually reads low, and it failed its check on films. For about 55 bulk oxide glasses at room temperature, it gave a median 0.8 of the measured value, and 0.65 to 1.1 for eight in ten. About a quarter of those were measured as diffusivities, which we multiplied by our own heat capacities. For 19 oxide and nitride films the median was 0.8 too, but that range was 0.5 to 1.6, and it predicted the changes between one laboratory's films no better than assuming none. In–Zn and In–Ga–Zn oxides read 0.45 to 0.75, and no oxide of Hf or Zr could be checked. Other temperatures are nearly unchecked, and the cold values can be much lower still, as Si₃N₄'s was at 100 K.", "at_300_k_w_per_m_k": 0.946, "along_x_y_and_z_at_300_k_w_per_m_k": [0.818, 0.927, 1.09], "by_temperature_w_per_m_k": {"100 K": 0.415, "150 K": 0.615, "200 K": 0.76, "250 K": 0.867, "300 K": 0.946, "400 K": 1.05, "500 K": 1.12, "600 K": 1.16}}, "dielectric_response": {"method": "Perturbation theory in r²SCAN+rVV10 by our DFT code, on a shifted 2×2×2 mesh, with the ions' part from the harmonic modes at Γ. One soft mode can dominate that part in a cell.", "known_error": "These weren't themselves checked against measurements. In 356 oxide cells both constants were a median 2% above those of a method in VASP, whose static constant erred by about 25% against measured oxides. That one was 1.6 to 1.8 times too high for five of nine films with much La or Zr, and only 0.4 to 0.6 of the four highest measured constants, those of Nb₂O₅, SrTa₂O₆, LaLuO₃ and a bismuth borate.", "electronic_dielectric_constant": 3.18, "static_dielectric_constant": 8.09, "mean_born_charges_e": {"Ca": 2.46, "N": -2.2, "O": -1.88, "Si": 3.11}}, "run_times": ["r²SCAN+rVV10 relaxation, perturbation theory with a field and Allen–Feldman sums in our DFT code (99 atoms): 380 s on 16 vCPUs (AMD EPYC)."]}